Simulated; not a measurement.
{"formula": "SrRuO3", "space_group": "Pnma", "property": "orbital make-up of the electronic states", "method": {"name": "r²SCAN, with Löwdin's projections of the states", "program": "our DFT code", "known_error": "In our tests on 61 crystals, our DFT code and VASP agreed within 0.05 eV on a centre and 1 point on a share nine times in ten, but another choice of orbitals often changes a share by 10 to 60% of itself, and typically moves a centre by 0.1 eV, or by 0.3 for an early metal's d and 0.7 for a metal's p."}, "notes": ["Our DFT code projects the states on free atoms' orbitals, made orthogonal by Löwdin's method, and our own script averages over energy, so counts and shares are approximate.", "A shell's centre is the mean energy of the middle 80% of its filled states, over all its element's atoms, and its marks are the means around their 10% and 90% points. Its count includes its share of the bonds, so a formally empty shell has one too.", "What a shell has below the lowest energy that is counted, as in the 2s bands of N, O and F, is left out, so its count can be short.", "Energies are from the Fermi level, and states are counted down to −12 eV. A shell may have gaps between its marks, so its centre is a mean and needn't be a level. Weight in a distant band can pull a mark far out, and the centre too.", "Densities of states are of both spins, and are converged to about 5%, except beside narrow peaks and in dips. Those at the Fermi level are averaged over about 0.1 eV, so beside a steep edge they take in its tail.", "The rest of the states lies in shells that aren't named, such as most elements' outer s, or in no orbital, as between the atoms. Most metals' empty p shells aren't projected on, so their neighbours' counts and shares take in part of that weight.", "The empty d shell of Sr is projected on for the shares, and not for the counts.", "The d shell of Sr is wide enough to take in part of the neighbours' states, so its weight at the Fermi level can be too high.", "The remaining notes are on the crystal's structure and ground state.", "Without a U, r²SCAN can turn an insulating oxide or halide with moments into a metal.", "r²SCAN can give a metal moments that are too large, or that the real one lacks, and can choose the wrong order."], "caution": "The crystal's structure or ground state is in some doubt; see the notes after the results.", "structure": {"cell": {"a": 5.543, "b": 7.848, "c": 5.579}, "sites": [["Sr", "4c", 0.0227, 0.25, 0.4968], ["Ru", "4a", 0, 0, 0], ["O", "4c", 0.4957, 0.25, 0.556], ["O", "8d", 0.2206, 0.5291, 0.7208]], "relaxed_in": "r²SCAN", "starting_structure": "a calculated one from the Materials Project"}, "values": {"filled_shells": {"Ru 4d": {"electrons_per_atom": 5.9, "centre_eV": -4.15, "lower_mark_eV": -7.4, "upper_mark_eV": -0.7}, "O 2p": {"electrons_per_atom": 5.0, "centre_eV": -4.45, "lower_mark_eV": -7.0, "upper_mark_eV": -2.0}}, "states_at_the_fermi_level_per_eV_per_atom": 0.24, "mean_states_per_eV_per_atom_in_ranges_from_the_fermi_level": {"−1.5 to 0 eV": 0.4, "−0.3 to 0 eV": 0.2, "0 to 0.3 eV": 0.32, "0 to 1.5 eV": 0.35}, "shares_at_the_fermi_level_percent": {"Ru 4d": 66, "O 2p": 30, "Sr 4d": 2, "the rest": 2}, "states_at_the_fermi_level_per_eV_per_atom_of_its_element": {"Sr 4d": 0.023, "Ru 4d": 0.79, "O 2p": 0.12}}, "ground_state": {"method": "r²SCAN", "program": "our DFT code", "energy_above_hull_meV_per_atom": 0, "magnetic_order": "ferromagnetic"}, "notes_on_the_results": {"notes": ["Within 1.5 eV of the Fermi level the density of states, per eV and atom and averaged over about 0.1 eV, is highest (0.67) at −1.00 eV. It stays above half of that from −1.48 to −0.58 eV. Within 1.5 eV of the Fermi level it is lowest (0.12) at +1.25 eV.", "The remaining notes are on the crystal's structure and ground state.", "The ground state leaves out spin–orbit coupling, which is strong on Ru, and can change or remove the moments, and with them the order and any gap."]}, "run_times": {"this_property": ["Our DFT code, r²SCAN single point with density of states, 2 runs (20 atoms, 245 k-points, 1,296-point k-mesh for the density of states, spin-polarised): 1.8 to 2.1 min each on 16 vCPUs (Intel Xeon).", "Of these, the runs added for the analysis of the shells used 34 vCPU-minutes.", "Of these, the runs added for the analysis of the Fermi level used 29 vCPU-minutes."]}}